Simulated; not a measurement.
{"formula": "CsCO2N4", "space_group": "P-1", "property": "spin–orbit splittings at the band edges", "method": {"name": "r²SCAN with spin–orbit coupling", "program": "dft", "known_error": "In our tests on 11 semiconductors with no atom heavier than tellurium, r²SCAN's split-off energies were typically 5% under the measured ones (in Carrier and Wei, arXiv:cond-mat/0403409), while its gaps are usually too narrow, and its spin splittings have had only one test against measurement (Sakano et al., arXiv:1205.3005)."}, "notes": ["The bands, and so the gap, were made self-consistent with spin–orbit coupling, with no atom moved.", "The crystal has an inversion, which with time reversal keeps every level twofold, so no band's spins are split.", "Coordinates of k are in the reciprocal axes of the conventional cell.", "The remaining notes are on the crystal's structure and ground state.", "The gap in r²SCAN is typically 20 to 30% too narrow, by our tests."], "values": {"r²SCAN_gap_without_the_coupling_eV": 1.66, "r²SCAN_gap_with_the_coupling_eV": 1.66, "valence_top_at": "Γ", "conduction_bottom_at": "zone-boundary point k = (0.5, 0.5, 0)", "valence_spin_splitting_meV": 0, "valence_spin_splitting_coefficient_α_eV_Å": 0, "conduction_spin_splitting_meV": 0, "conduction_spin_splitting_coefficient_α_eV_Å": 0}, "structure": {"cell": {"a": 5.437, "b": 7.432, "c": 7.423, "alpha": 61.8, "beta": 87.92, "gamma": 69.71}, "sites": [["Cs", "2i", 0.2077, 0.0944, 0.1972], ["C", "2i", 0.2005, 0.4675, 0.6179], ["O", "2i", 0.2739, 0.5335, 0.136], ["O", "2i", 0.3735, 0.7484, 0.669], ["N", "2i", 0.0487, 0.677, 0.4768], ["N", "2i", 0.1511, 0.2915, 0.641], ["N", "2i", 0.4235, 0.4001, 0.7489], ["N", "2i", 0.4963, 0.4545, 0.2428]], "relaxed_in": "r²SCAN", "starting_structure": "a measured one from the Crystallography Open Database"}, "ground_state": {"method": "r²SCAN", "program": "dft", "energy_above_hull_meV_per_atom": 674, "magnetic_order": "none"}, "notes_on_the_results": {"notes": ["Without the coupling, neither edge is a threefold level that lies clear of the other bands, so no split-off energy is given."]}, "run_times": {"this_property": ["r²SCAN+SOC single point with band energies (16 atoms, 45 k-points, with a search for the band edges over many further k-points): 13 s on 16 vCPUs (Intel Xeon)."]}}